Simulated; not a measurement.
{"defect": "one of the stack's own Si–Si bonds", "passivant": "H", "place": "1.6 Å into the Si₀.₅Ge₀.₅ from interface 1, strained Si₀.₅Ge₀.₅(001) under SiO₂", "stack": "SiO₂ on strained Si₀.₅Ge₀.₅(001)", "series": ["the passivants of one bond (at Si89–Si104, one of the stack's own Si–Si bonds) in a stack of SiO₂ on strained Si₀.₅Ge₀.₅(001), by the passivant"], "model": "The clean cell has 208 atoms and is 10.9 × 10.9 Å in the plane. It repeats 18 Å of Si₀.₅Ge₀.₅ and 12 Å of amorphous SiO₂, with no vacuum. In the plane the Si₀.₅Ge₀.₅ has r²SCAN's lattice constant of Si (a = 5.444 Å). The alloy is ordered, but its atoms that bond to the film's anions are all Si, and so are those that bear H. Its band edges are those of a 16-atom cell, which in r²SCAN lay within 0.06 eV (about 10% of the gap) of the mean of six random 64-atom ones. The film is one small, fully bonded network of about 2.2 g/cm³, which stands in for the glass. The channel's atoms with one, two and three bonds to O number 2, 5 and 2 at interface 1, and 2, 5 and 0 at interface 2. The cell has the bonds of a model of SiO₂ on Si(001). That is one of 48 networks that were annealed by switching bonds under a model of springs, with six H atoms on chosen sorts of site. The learned potential PET-MAD relaxed the lowest, and r²SCAN chose among eight for a low energy, a clean gap, a small field in the channel and a usual density. The cell was aged until 47 anneals and pushes with PET-MAD proposed nothing that r²SCAN put 0.01 eV lower. r²SCAN then relaxed its atoms and its period. A real interface has many local structures, and this is only one. The disorder of so small a cell leaves a built-in field of about 0.5 V/nm in the film, in HSE06, which shifts its levels with depth.", "method": "Plane-wave PAW DFT in our DFT code, with waves that fade out about a cutoff of 510 eV and end at 561, the one k-point (¼, ¼, ¼) and 0.01 eV of Gaussian smearing. The meta-GGA r²SCAN and the screened hybrid HSE06 each relaxed all the atoms, at a fixed lattice. The learned potential PET-MAD, which knows no charge, relaxed 44 starts of the bare defect and 48 with the passivant, and proposed their forms. Rough neutral single points, and then the relaxed states' orbitals, suggested which charges could be stable with the Fermi level between about -1.6 and 2.5 eV on HSE06's scale below. No charge past ±4 was tried, nor past ±2 in a cell that differs from the clean one only by an O atom or an added H. r²SCAN relaxed the likeliest forms, and any that were built by rule, with the charge +3, +2, +1 or 0 when bare and +2, +1, 0 or −1 with the passivant. In each charge that the bare defect or the passivated one held, it also relaxed any new form among the lowest two that another learned potential found from those forms and 32 or more distortions. For the bare and the passivated defect that search had two rounds, whose starts and forms are counted together, repeats included. The second had more and other distortions, and handed up to twice as many forms to r²SCAN. HSE06 relaxed the lowest of them, and further starts. Each charge's lowest state was then solved again with a free spin and a search for lower electronic states. A charge counts only if it stays at the defect, and its periodic images are removed by this study's own solution of Komsa and Pasquarello's model for layered dielectrics. The single points are only of the charges that HSE06 holds. So small a cell can't show a shallow level. A layer's band edges are calculated apart, in the same functional on a k-mesh, and lined up by the potential at its inner atoms. They are the bulk material's, and lack a thin layer's confinement, though a monolayer's are those of the lone sheet. A crystal's have r²SCAN's shift from spin–orbit coupling, which nothing else has, and a glass's lie in the tails of its bands. No energy has vibrations or temperature.", "known_errors": "Against 10 measured activation energies of H₂'s reaction with dangling bonds and of the H's loss, with zero-point terms, HSE06 was 0.35 eV off on average (16% of their size). That missed our marks, but beat predicting no change between like cases. The others' mean misses were: HISS 0.36 eV (17%), r²SCAN 0.39 eV (18%). At the Si and Ge of a channel, its barriers counted from H₂ in the gas were on average 0.33 eV too low (21%), and its energies to free an H atom 0.48 eV too high (18%). Some of the measured barriers count from H₂ dissolved in the oxide, which could move that first error by 0.1 eV (6%) either way. Those are all in Si, SiGe, SiC or SiO₂, and no other material's, passivant's or step's energy was checked. r²SCAN's anharmonic X–H stretches were on average 2.6% from 12 measured ones, some of them on free surfaces. That failed our check, as it did no better between like cases than predicting no change. Against 10 measured levels of dangling bonds at Si and SiC under SiO₂, HSE06 was 0.58 eV off on average (28% of the gap). That failed our check, as it did no better between like cases than predicting no change. On Si its +1/0 levels were on average 0.31 eV too low (28%), and its 0/−1 levels 0.13 eV too high (12%). On SiC those of a C adatom over a second-layer C, which may not be the measured centre, were 2.01 eV too high (62%). Against 46 measured levels of main-group defects in bulk crystals, placed in the middle of such stacks' channels, HSE06 gave a value for 43, and was 0.13 eV off on average (7% of the gap). That missed our marks, but beat predicting no change between like cases. Against 24 measured levels of transition metals placed likewise, HSE06 was 0.18 eV off on average (13% of the gap). That passed our check. Against 9 measured levels in insulators, which are less surely assigned, HSE06 gave a value for 7, and was 0.54 eV off on average (8% of the insulator's calculated gap), mostly too low. That missed our marks, but beat predicting no change between like cases. Against 36 measured valence offsets at insulators, HSE06 was 0.73 eV off on average (36% of their size), mostly too low. That missed our marks, but beat predicting no change between like cases. HSE06's isotropic hyperfine couplings were a median of 22% from 9 measured ones. That missed our marks, but beat predicting no change between like cases. This stack's HSE06 barrier for electrons from Si₀.₅Ge₀.₅ into amorphous SiO₂, as a mean over its interfaces, is 0.70 eV (23%) under one laboratory's measurement. A 4×4 k-mesh moved r²SCAN's formation energies of seven defects by up to 0.03 eV (about 1%) in a stack on Si that is 12 Å wide, and a Si vacancy's by 0.18 eV (about 5%) in one of 11 Å. The search for forms had one round unless the method says two, and it can miss a lower one, above all in a glass. After one round, a harder search put some charge over 0.1 eV lower in r²SCAN in 18 of 70 random defects, by 0.55 eV on average (19% of those formation energies) and up to 1.3. After two, a third round did so in 8 of 50 others, by 0.47 eV on average (23% of those formation energies) and up to 1.0. A state with fewer than two unpaired electrons had our DFT code's light search for lower electronic states, and its standard one lowered none of 180 such states. In 139 defects, VASP's r²SCAN levels on the same structures differed by 0.02 eV on average (0.8% of the first layer's HSE06 gap). In 73 cases drawn at random, a wider search from another seed found a passivated form over 0.1 eV lower in r²SCAN for 21, by up to 3.44 eV (74% of its binding energy). In 69 cases, VASP's r²SCAN binding energy on the same structures differed by 0.03 eV on average (0.5%).", "notes": ["The lone interstitial: In HSE06's charge +1 it brings the new bonds Si55–H209 and Ge61–H209. In HSE06's charge −1 it brings the new bond Si55–H209.", "Bare: At a level outside the gap of Si₀.₅Ge₀.₅, one of the two charges would in time give its carrier to those bands. It stays at the defect here, since this thin cell's gap is wider or its own atoms hold it.", "With the passivant: In charge 0 it lies 0.6 Å into the Si₀.₅Ge₀.₅ from interface 1, strained Si₀.₅Ge₀.₅(001) under SiO₂.", "With the passivant: In charge −1 it lies 0.6 Å into the Si₀.₅Ge₀.₅ from interface 1, strained Si₀.₅Ge₀.₅(001) under SiO₂."], "conventions": "Edges, levels and orbitals count from each functional's own valence edge of Si₀.₅Ge₀.₅, where that layer comes nearest to the bare defect, though a lone interstitial inside that layer counts from the edge at its own place. A built-in field makes that edge vary with depth, which moves any energy that changes the charge. A binding energy is what it takes to remove the passivant, and a reaction energy is negative where passivation gives energy off. An energy at an edge or at mid-gap has the Fermi level there in Si₀.₅Ge₀.₅, and each defect in its lowest held charge. Atoms keep their numbers in the clean stack, added ones follow those, and z runs across the layers. Each near atom is at its periodic image nearest the defect, so a bond may cross the cell's edge. An IAO charge is an atom's charge in our DFT code's intrinsic atomic orbitals.", "band_edges_eV": {"HSE06": {"Si₀.₅Ge₀.₅": {"valence": 0.0, "conduction": 0.74}, "amorphous SiO₂": {"valence": -3.99, "conduction": 3.48}}, "HISS": {"Si₀.₅Ge₀.₅": {"valence": 0.0, "conduction": 0.98}, "amorphous SiO₂": {"valence": -4.53, "conduction": 4.01}}, "TASK": {"Si₀.₅Ge₀.₅": {"valence": 0.0, "conduction": 0.72}, "amorphous SiO₂": {"valence": -3.8, "conduction": 4.7}}, "r²SCAN": {"Si₀.₅Ge₀.₅": {"valence": 0.0, "conduction": 0.42}, "amorphous SiO₂": {"valence": -3.37, "conduction": 2.99}}, "G₀W₀ from HSE06, in the bulk crystal, on HSE06's scale, with no like correction to the defect's levels": {"known_error": "G₀W₀'s edges aren't shown to be better than the hybrids'. It has no vertex terms or vibrations, its gap of Si is 1.41 eV, or 26% over the 1.12 measured at room temperature, and a start from r²SCAN made seven crystals' gaps 6 to 15% narrower.", "Si₀.₅Ge₀.₅": {"valence": -0.55, "conduction": 0.43}}}, "binding_energy_eV": {"against a free H atom": {"with both in charge +1": {"HSE06": 2.73, "HISS": 2.78, "r²SCAN": 2.82}, "with both in charge 0": {"HSE06": 0.95, "HISS": 0.93, "r²SCAN": 1.1}, "at the valence edge": {"HSE06": 1.34, "HISS": 1.48, "r²SCAN": 1.26}, "at mid-gap": {"HSE06": 1.0, "HISS": 0.99, "r²SCAN": 1.21}, "at the conduction edge": {"HSE06": 1.37, "HISS": 1.33, "r²SCAN": 1.42}}, "against interstitial H, as found at one place 8.4 Å into the Si₀.₅Ge₀.₅": {"at the valence edge, where HSE06 gives that the charge +1": {"HSE06": 0.41, "r²SCAN": 0.41}, "at mid-gap, where HSE06 gives that the charge −1": {"HSE06": 0.17, "r²SCAN": 0.24}, "at the conduction edge, where HSE06 gives that the charge −1": {"HSE06": 0.17, "r²SCAN": 0.24}}}, "reaction_energy_at_mid-gap_eV": {"exchanging atoms with H₂ molecules": {"HSE06": 1.26, "HISS": 1.27, "r²SCAN": 1.12}}, "effect on the gap of Si₀.₅Ge₀.₅": {"bare, it is neutral across the gap; with the passivant, it has a deep level in the gap": ["HSE06", "HISS", "TASK", "r²SCAN"]}, "lowest_held_charges_as_the_Fermi_level_rises_through_that_gap": {"bare": {"HSE06": ["0"], "HISS": ["0"], "TASK": ["0"], "r²SCAN": ["0"]}, "passivated": {"HSE06": ["+1", "−1"], "HISS": ["+1", "0", "−1"], "TASK": ["+1", "−1"], "r²SCAN": ["+1", "−1"]}}, "charge_transition_levels_eV": {"bare": {"+1/0": {"HSE06": -1.39, "HISS": -1.3, "TASK": -1.94, "r²SCAN": -1.56}}, "passivated": {"+1/0, which are never the lowest together in HSE06": {"HSE06": 0.39, "HISS": 0.55, "TASK": 0.35, "r²SCAN": 0.16}, "+1/−1": {"HSE06": 0.35, "HISS": 0.56, "TASK": 0.2, "r²SCAN": 0.13}, "0/−1, which are never the lowest together in HSE06": {"HSE06": 0.31, "HISS": 0.58, "TASK": 0.04, "r²SCAN": 0.09}}}, "agreement_of_the_functionals": {"spread_of_the_binding_energy_at_mid-gap": "0.22 eV, or 22% of HSE06's binding energy", "all_give_the_reaction_with_the_elements_one_sign": true}, "bare_at_mid-gap_in_HSE06": [{"charge": "0", "net_spin_moment_mu_B": 0, "atoms": [{"atom": "Si89", "bonds_angstrom": {"O107": 1.636, "Si83": 2.307, "Si104": 2.331, "Ge86": 2.37}, "bond_angles_degrees": [102.7, 103.2, 104.9, 110.4, 112.5, 121.8], "iao_charge": 0.49, "iao_charge_in_the_clean_stack": 0.49}, {"atom": "Si104", "bonds_angstrom": {"O196": 1.64, "O144": 1.65, "Si96": 2.306, "Si89": 2.331}, "bond_angles_degrees": [104.4, 107.4, 107.4, 108.0, 109.8, 119.7], "iao_charge": 1.02, "iao_charge_in_the_clean_stack": 1.02}], "distances_across_the_defect_angstrom": {"Si89–Si104": 2.33}, "largest_move_of_a_host_atom_angstrom": {"within 5 Å": 0.01, "beyond": 0.01}, "included_correction_for_periodic_images_eV": 0.0}], "passivated_in_HSE06": [{"charge": "+1", "net_spin_moment_mu_B": 0, "atoms": [{"atom": "H209", "bonds_angstrom": {"Si104": 1.593, "Si89": 1.614}, "bond_angles_degrees": [139.8], "iao_charge": -0.18}, {"atom": "Si89", "bonds_angstrom": {"O107": 1.604, "H209": 1.614, "Si83": 2.28, "Ge86": 2.335}, "bond_angles_degrees": [92.3, 102.7, 108.7, 110.2, 117.2, 121.7], "iao_charge": 0.78, "iao_charge_in_the_clean_stack": 0.49}, {"atom": "Si104", "bonds_angstrom": {"H209": 1.593, "O196": 1.607, "O144": 1.61, "Si96": 2.274}, "bond_angles_degrees": [97.5, 103.7, 107.6, 112.5, 115.0, 117.7], "iao_charge": 1.27, "iao_charge_in_the_clean_stack": 1.02}], "distances_across_the_defect_angstrom": {"Si89–Si104": 3.01}, "new_bonds_angstrom": {"Si89–H209": 1.61, "Si104–H209": 1.59}, "broken_bonds_angstrom": {"Si89–Si104": 3.01}, "largest_move_of_a_host_atom_angstrom": {"within 5 Å": 0.36, "beyond": 0.08}, "included_correction_for_periodic_images_eV": 0.04}, {"charge": "0", "net_spin_moment_mu_B": 1, "atoms": [{"atom": "H209", "bonds_angstrom": {"Si104": 1.48}, "iao_charge": -0.16}, {"atom": "Si89", "bonds_angstrom": {"O107": 1.637, "Si83": 2.311, "Ge86": 2.355, "Si96": 2.444}, "bond_angles_degrees": [104.7, 106.3, 107.7, 110.8, 113.7, 113.7], "iao_charge": 0.59, "iao_charge_in_the_clean_stack": 0.49}, {"atom": "Si104", "bonds_angstrom": {"H209": 1.48, "O196": 1.636, "O144": 1.642, "Si96": 2.348}, "bond_angles_degrees": [100.1, 101.2, 103.0, 104.1, 118.0, 132.1], "iao_charge": 1.16, "iao_charge_in_the_clean_stack": 1.02}, {"atom": "Ge103", "bonds_angstrom": {"Si105": 2.407, "Si125": 2.444, "Ge95": 2.519}, "bond_angles_degrees": [104.9, 111.4, 117.7], "iao_charge": -0.24, "iao_charge_in_the_clean_stack": -0.24}, {"atom": "Si96", "bonds_angstrom": {"Si104": 2.348, "Si87": 2.352, "Ge88": 2.411, "Si89": 2.444}, "bond_angles_degrees": [88.4, 104.6, 104.8, 110.1, 111.1, 131.5], "iao_charge": -0.09, "iao_charge_in_the_clean_stack": -0.06}], "distances_across_the_defect_angstrom": {"Si89–Si104": 3.34}, "new_bonds_angstrom": {"Si89–Si96": 2.44, "Si104–H209": 1.48}, "broken_bonds_angstrom": {"Si89–Si104": 3.34, "Si96–Ge103": 3.33}, "largest_move_of_a_host_atom_angstrom": {"within 5 Å": 1.18, "beyond": 0.38}, "hirshfeld_spins": {"Ge103": 0.42, "Si96": 0.07, "Si104": 0.06}, "hyperfine_couplings_MHz": [{"atom": "Ge103", "isotope": "Ge-73", "isotropic": -141.0, "principal_values": [-188.8, -117.8, -116.5]}, {"atom": "Si104", "isotope": "Si-29", "isotropic": -89.9, "principal_values": [-96.0, -88.6, -85.3]}, {"atom": "Si89", "isotope": "Si-29", "isotropic": -54.0, "principal_values": [-70.2, -46.1, -45.8]}, {"atom": "Si96", "isotope": "Si-29", "isotropic": -47.3, "principal_values": [-60.0, -43.2, -38.7]}], "localised_orbitals": [{"eV": 0.64, "spin": "down", "filling": 0.0, "share_on_the_near_atoms": 0.67, "largest_shares": {"Ge103": 0.33, "Si96": 0.07, "Ge95": 0.06, "Si89": 0.05}}], "included_correction_for_periodic_images_eV": 0.0}, {"charge": "−1", "net_spin_moment_mu_B": 0, "atoms": [{"atom": "H209", "bonds_angstrom": {"Si104": 1.526}, "iao_charge": -0.2}, {"atom": "Si89", "bonds_angstrom": {"O107": 1.641, "Si83": 2.304, "Ge86": 2.348, "Si96": 2.367}, "bond_angles_degrees": [104.0, 106.0, 107.1, 111.5, 112.4, 115.8], "iao_charge": 0.58, "iao_charge_in_the_clean_stack": 0.49}, {"atom": "Si104", "bonds_angstrom": {"H209": 1.526, "O196": 1.667, "O144": 1.685, "Si96": 2.363, "Ge103": 2.506}, "iao_charge": 1.05, "iao_charge_in_the_clean_stack": 1.02}, {"atom": "Si96", "bonds_angstrom": {"Si87": 2.345, "Si104": 2.363, "Si89": 2.367, "Ge88": 2.4}, "bond_angles_degrees": [97.8, 107.6, 107.6, 108.3, 109.2, 124.8], "iao_charge": -0.11, "iao_charge_in_the_clean_stack": -0.06}, {"atom": "Ge103", "bonds_angstrom": {"Si105": 2.372, "Si125": 2.416, "Si104": 2.506, "Ge95": 2.571}, "bond_angles_degrees": [93.4, 94.9, 105.8, 107.2, 113.1, 138.1], "iao_charge": -0.38, "iao_charge_in_the_clean_stack": -0.24}], "distances_across_the_defect_angstrom": {"Si89–Si104": 3.56}, "new_bonds_angstrom": {"Si89–Si96": 2.37, "Ge103–Si104": 2.51, "Si104–H209": 1.53}, "broken_bonds_angstrom": {"Si89–Si104": 3.56, "Si96–Ge103": 3.42}, "largest_move_of_a_host_atom_angstrom": {"within 5 Å": 1.31, "beyond": 0.4}, "included_correction_for_periodic_images_eV": 0.05, "near_atoms_angstrom": {"Si104": [-0.48, -0.44, 0.44], "O144": [-0.79, 1.21, 0.35], "O196": [1.05, -0.88, 0.93], "Si96": [-0.08, -0.7, -1.87], "H209": [-1.1, -0.62, 1.83], "O107": [2.07, 1.56, -0.63], "Si89": [1.62, 0.93, -2.08], "Si101": [-1.76, 2.4, -0.2], "Ge103": [-2.11, -2.34, 0.33], "Si131": [1.61, -2.09, 1.83], "Si87": [-1.96, 0.09, -3.04], "Si97": [2.43, 3.0, 0.0], "O191": [0.53, -3.32, 1.93], "O174": [-3.38, 0.26, 2.16], "Ge88": [0.71, -2.71, -2.91], "Si105": [-3.86, -1.1, 1.34], "Ge86": [0.6, 2.68, -3.26], "Si125": [-1.08, -3.6, 2.13], "Si83": [3.4, -0.09, -3.14], "O169": [-2.04, 1.22, 4.2], "Si135": [-3.5, 0.77, 3.68], "O201": [-1.25, -3.31, 3.73], "Ge75": [2.04, -1.44, -4.5], "Ge95": [-3.18, -3.85, -1.46]}}], "hydrogen's_vibrations_in_r²SCAN": {"charge": "−1", "stretches_with_only_that_bond's_atoms_moving_per_cm": [{"bond": "Si104–H209", "length_angstrom": 1.527, "with_H": {"harmonic": 1920, "anharmonic_fundamental": 1838}, "with_D": {"harmonic": 1382, "anharmonic_fundamental": 1339}}], "harmonic_modes_of_its_H_with_all_other_atoms_held_per_cm": [838, 947, 1900], "their_zero_point_energy_eV": {"H": 0.228, "D": 0.162}}, "higher_forms_with_the_passivant": {"charge +1": {"HSE06": [{"eV_higher": 0.06, "net_spin_moment_mu_B": 0, "new_bonds_angstrom": {"Si89–H209": 1.71, "Ge95–Si96": 2.41, "Ge103–Si104": 2.35, "Si104–H209": 1.69}, "broken_bonds_angstrom": {"Si89–Si104": 3.16, "Ge95–Ge103": 3.65, "Si96–Si104": 3.39}}], "r²SCAN": [{"eV_higher": 0.06, "net_spin_moment_mu_B": 0, "new_bonds_angstrom": {"Si89–H209": 1.72, "Ge95–Si96": 2.41, "Ge103–Si104": 2.34, "Si104–H209": 1.69}, "broken_bonds_angstrom": {"Si89–Si104": 3.17, "Ge95–Ge103": 3.64, "Si96–Si104": 3.4}}, {"eV_higher": 0.19, "net_spin_moment_mu_B": 0, "new_bonds_angstrom": {"Si96–H209": 1.57, "Si104–H209": 1.61}, "broken_bonds_angstrom": {"Si96–Si104": 3.03}}, {"eV_higher": 0.29, "net_spin_moment_mu_B": 0, "new_bonds_angstrom": {"O144–H209": 0.99}}, {"eV_higher": 0.39, "net_spin_moment_mu_B": 0, "new_bonds_angstrom": {"O107–H209": 0.99}}, {"eV_higher": 0.45, "net_spin_moment_mu_B": 0, "new_bonds_angstrom": {"Si83–H209": 1.64, "Si89–H209": 1.55}, "broken_bonds_angstrom": {"Si83–Si89": 2.94}}, {"eV_higher": 0.61, "net_spin_moment_mu_B": 0, "new_bonds_angstrom": {"Si104–H209": 1.47}, "broken_bonds_angstrom": {"Si89–Si104": 3.29, "Si96–Ge103": 2.85}}, {"eV_higher": 0.72, "net_spin_moment_mu_B": 0, "new_bonds_angstrom": {"O197–H209": 0.98}}]}, "charge 0": {"HSE06": [{"eV_higher": 0.16, "net_spin_moment_mu_B": 1, "new_bonds_angstrom": {"Si104–H209": 1.49}, "broken_bonds_angstrom": {"Si89–Si104": 2.78}}], "r²SCAN": [{"eV_higher": 0.13, "net_spin_moment_mu_B": 1, "new_bonds_angstrom": {"Si104–H209": 1.49}, "broken_bonds_angstrom": {"Si89–Si104": 2.77}}, {"eV_higher": 0.49, "net_spin_moment_mu_B": 1, "new_bonds_angstrom": {"Si89–H209": 1.49}, "broken_bonds_angstrom": {"Si89–Si104": 3.56}}, {"eV_higher": 0.68, "net_spin_moment_mu_B": 1, "new_bonds_angstrom": {"Si89–H209": 1.68}}, {"eV_higher": 1.27, "net_spin_moment_mu_B": 1, "new_bonds_angstrom": {"Si74–Si89": 2.44, "Si104–H209": 1.45}, "broken_bonds_angstrom": {"Si74–Si83": 3.46, "Si89–Si104": 3.73}}]}, "charge −1": {"HSE06": [{"eV_higher": 0.03, "net_spin_moment_mu_B": 0, "new_bonds_angstrom": {"Ge103–H209": 1.57}, "broken_bonds_angstrom": {"Ge95–Ge103": 3.28}}], "r²SCAN": [{"eV_higher": 0.05, "net_spin_moment_mu_B": 0, "new_bonds_angstrom": {"Ge103–H209": 1.57}, "broken_bonds_angstrom": {"Ge95–Ge103": 3.29}}, {"eV_higher": 0.36, "net_spin_moment_mu_B": 0, "new_bonds_angstrom": {"Si104–H209": 1.5}}, {"eV_higher": 0.47, "net_spin_moment_mu_B": 0, "new_bonds_angstrom": {"Si89–H209": 1.82, "Si97–H209": 1.68}}, {"eV_higher": 0.87, "net_spin_moment_mu_B": 0, "new_bonds_angstrom": {"Si89–H209": 1.49, "Ge103–Si104": 2.44}, "broken_bonds_angstrom": {"Si89–Si104": 3.67, "Ge95–Ge103": 2.97}}, {"eV_higher": 1.47, "net_spin_moment_mu_B": 0, "new_bonds_angstrom": {"Si74–Si89": 2.42, "Si104–H209": 1.45}, "broken_bonds_angstrom": {"Si74–Si83": 3.8, "Si89–Si104": 3.67}}]}}, "charges_tried_and_not_held_with_the_passivant": {"r²SCAN": {"+2": "a hole lay in the stack's own filled states, wholly or in part"}}, "run_times": ["r²SCAN relaxation in our DFT code, 39 runs (208 to 209 atoms): 54 to 753 s each on 16 vCPUs (AMD EPYC, AMD EPYC 9755, Intel Xeon).", "search of the defect's forms with the learned potential PET-MAD, 6 runs (208 to 209 atoms): 115 to 212 s each on 16 vCPUs (AMD EPYC, Intel Xeon).", "r²SCAN single point with a search for lower states in our DFT code, 7 runs (208 to 209 atoms): 113 to 633 s each on 16 vCPUs (AMD EPYC, AMD EPYC 9755, AMD EPYC 9R45, Intel Xeon).", "r²SCAN rough single points on the proposed forms in our DFT code, 11 runs (208 to 209 atoms): 54 to 283 s each on 16 vCPUs (AMD EPYC, AMD EPYC 9755, AMD EPYC 9R45, Intel Xeon, Intel Xeon 6975P-C).", "relaxations with a learned potential, and not DFT, 17 runs (208 to 209 atoms): 3 to 11 s each on one shared H100.", "HSE06 relaxation in our DFT code, 8 runs (208 to 209 atoms): 292 to 3,841 s each on 16 vCPUs (AMD EPYC, AMD EPYC 9755, Intel Xeon).", "HSE06 single point with a search for lower states in our DFT code (208 atoms): 31 s on one H200.", "HSE06 single point with a search for lower states in our DFT code, 6 runs (208 to 209 atoms): 34 to 47 s each on one H100.", "HISS single point with a search for lower states in our DFT code, 6 runs (208 to 209 atoms): 48 to 64 s each on one H100.", "TASK single point with a search for lower states in our DFT code, 5 runs (208 to 209 atoms): 12 to 17 s each on one H100.", "TASK single point with a search for lower states in our DFT code (208 atoms): 99 s on 16 vCPUs (AMD EPYC).", "r²SCAN relaxation in our DFT code, 36 runs (208 to 209 atoms): 10 to 31 s each on one H100.", "r²SCAN single point with a search for lower states in our DFT code, 4 runs (209 atoms): 11 to 14 s each on one H100.", "HSE06 relaxation in our DFT code, 7 runs (209 atoms): 15 to 26 s each on one H100.", "r²SCAN displacements of hydrogen in our DFT code (209 atoms): 547 s on 16 vCPUs (AMD EPYC 9755).", "HSE06 single point with a search for lower states in our DFT code, 3 runs (209 atoms): 529 to 1,059 s each on 32 vCPUs (AMD EPYC, Intel Xeon)."]}